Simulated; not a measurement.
{"formula": "MnBr2", "space_group": "P-3m1", "property": "electronic permittivity and Born charges", "method": {"name": "HSE06 perturbation theory, with the ions held, on the structure from r²SCAN+U+rVV10 (U = 1.7 eV on Mn), in its magnetic order", "program": "dft", "known_error": "In our tests of HSE06 on 15 magnetic insulators, beside four in which it gave no value or didn't finish, the electronic permittivity was typically 6% from the measured one, and no crystal's mean error was much over 10%, except in two compounds of Eu, whose values were 20 and 51% too high, but no tested crystal was made of layers or chains."}, "notes": ["The indices and the reflectance, at normal incidence, hold well below the gap and above the vibrations, and the polarisability is by Clausius and Mossotti's relation. A single permittivity is a mean over directions, and the single index and the reflectance follow from the mean electronic permittivity. The principal indices are listed lowest first, and the birefringence is their spread.", "Tensors have x along a and y in the plane of a and b, and a Born tensor is that of the atom at its site's listed position, with a row for each direction of the field.", "The structure's stability wasn't tested in HSE06.", "The remaining notes are on the crystal's structure and ground state.", "In our tests on five chlorides and bromides, the gap in r²SCAN with a U was up to 1.5 eV too narrow.", "r²SCAN+U+rVV10 can choose the wrong magnetic order, or give one to a crystal that really has none."], "structure": {"cell": {"a": 3.861, "c": 6.243}, "sites": [["Mn", "1a", 0, 0, 0], ["Br", "2d", "1/3", "2/3", 0.243]], "relaxed_in": "r²SCAN+U+rVV10 (U = 1.7 eV on Mn)", "starting_structure": "a calculated one from the Materials Project"}, "values": {"electronic_permittivity": 3.68, "refractive_index": 1.92, "principal_refractive_indices": [1.814, 1.968, 1.968], "birefringence": 0.154, "reflectance_below_the_gap": 0.099, "electronic_polarisability_Å3_per_formula_unit": 9.07, "electronic_permittivity_tensor": [[3.87, 0, 0], [0, 3.87, 0], [0, 0, 3.29]], "born_charges_e": [{"site": "Mn", "mean": 2.26, "tensor": [[2.63, 0, 0], [0, 2.63, 0], [0, 0, 1.51]]}, {"site": "Br", "mean": -1.13, "tensor": [[-1.32, 0, 0], [0, -1.32, 0], [0, 0, -0.75]]}]}, "ground_state": {"method": "r²SCAN+U+rVV10", "program": "dft", "energy_above_hull_meV_per_atom": 0, "magnetic_order": "antiferromagnetic"}, "run_times": {"this_property": ["HSE06 single point (6 atoms, 36 k-points, spin-polarised): 7 s on 16 vCPUs (AMD EPYC).", "HSE06 DFPT permittivity and Born charges with their ground state (6 atoms, 36 k-points, further k-points of its own for the field's response, spin-polarised): 1.8 min on 16 vCPUs (Intel Xeon).", "Together these used 30 vCPU-minutes."]}}